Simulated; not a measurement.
{"formula": "Zr6CuP2", "space_group": "P-62m", "property": "optical response and colour of a metal", "method": {"name": "r²SCAN", "program": "dft", "known_error": "In our tests on 21 metals, its reflectance near 633 nm missed the measured one by 4 percentage points in the median, but by 19 to 28 in copper, TiN and AuAl₂, and in an earlier test by 38 in VN."}, "notes": ["The spectrum is that of independent particles, without local fields or spin–orbit coupling. The free electrons' damping isn't calculated, but taken as 0.1 eV. The transitions between bands are smeared by 0.1 eV, and their lifetimes, which would smooth peaks and dips, are left out.", "A reflectance is a flat surface's at normal incidence, and the colour is that of its mirror reflection in daylight. They and ε are means over polarisations. The film is free-standing and has that mean ε, and the sunlight is AM1.5G. The sphere is far smaller than the wavelength, and a value for a range is a mean over photon energy.", "The lowest plasmon is taken as the first energy at which ε₁ rises through zero with an ε₂ under 2, or under 5 if that zero is sharp. The strongest peak of energy loss can lie far higher. Over 8 eV ε₁ often grazes zero, so the plasmon can be many eV wide, and another zero could have counted. Its energy hasn't been tested against measurement."], "structure": {"cell": {"a": 7.321, "c": 3.672}, "sites": [["Zr", "3f", 0.4155, 0, 0], ["Zr", "3g", 0.7446, 0, 0.5], ["Cu", "1a", 0, 0, 0], ["P", "2d", "1/3", "2/3", 0.5]], "relaxed_in": "r²SCAN", "starting_structure": "a calculated one from the Alexandria database"}, "values": {"unscreened_plasma_energy_of_free_electrons_eV": 3.16, "least_unscreened_plasma_energy_over_polarisations_eV": 2.4, "polarisation_of_plasmon_and_onset": "along c", "lowest_plasmon_eV": 17.84, "interband_onset_eV": null, "reflectance_percent": {"450 nm": 50, "550 nm": 54, "633 nm": 55, "650 nm": 55}, "permittivity_at_633_nm": {"ε1": 1.8, "ε2": 23}, "interband_ε2": {"0.5 eV": 49, "0.75 eV": 26, "1 eV": 30, "1.25 eV": 33, "1.5 eV": 26, "2 eV": 23, "3 eV": 13, "5 eV": 11}, "colour_CIELAB": {"L*": 79, "a*": -1, "b*": 5, "C*": 5}, "sunlight_absorbed_by_an_opaque_piece_percent": 44, "daylight_through_a_10_nm_film_percent": 22, "width_of_hyperbolic_range_eV": 0.0, "absorption_of_a_small_sphere_in_water_um2_per_um3": {"400 to 700 nm": 15, "700 to 1350 nm": 4.4}, "mean_interband_ε2_from_800_to_2500_nm": 30}, "ground_state": {"method": "r²SCAN", "program": "dft", "energy_above_hull_meV_per_atom": 67, "magnetic_order": "none"}, "notes_on_the_results": {"notes": ["The free electrons' plasma energy is 3.16 eV (2.4 across c and 4.3 along c). The plasmon is given for light polarised along c, where the crystal conducts best. That polarisation's ε₁ first rises through zero at 0.89 eV, but with an ε₂ of 24 that is too damped to count as a plasmon. The lowest zero that is sharp, or has little loss, is the plasmon at 17.84 eV.", "Up to 8 eV, the mean ε₂ of the transitions between bands has local peaks of 35 at 1.2 eV and 12 at 4.6 eV. For light polarised along c, the ε₂ of the transitions between bands is already over 1 at 0.3 eV, the lowest energy that is looked at, so no onset is given. A clear window, in which it stays under 1 just above the plasmon, is looked for only where the plasmon lies under 5 eV.", "At 633 nm, by axis, ε is 4.6 + 23i across c and −3.8 + 24i along c. Depending on the polarisation, it reflects 53% across c and 60% along c, a contrast of 7 points.", "The absorption of a small sphere of it in water has no strong, clear peak between 0.5 and 5 eV, but rises to 47 μm² per μm³ by 5 eV. The sphere's plasmon needs ε₁ near −3.5 and a small ε₂.", "From 1.47 eV to 2.48 eV, ε₁ is negative for one polarisation and positive for another, and that is the widest of several such stretches. But to count as hyperbolic it has to be larger in size than ε₂ in both, and no such range is 0.05 eV wide. Within that stretch it comes nearest at 2.00 eV, where ε is 4.6 + 23i across c and −4.9 + 23i along c."]}, "run_times": {"this_property": ["r²SCAN single point with independent-particle optics (9 atoms, 432 k-points, 132 bands, k·p interpolation between the k-points): 77 s on 4 vCPUs (AMD EPYC)."]}}